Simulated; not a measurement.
{"material": "amorphous Si₅₁B₂₇Ge₂₂ oxide", "family": "silicate glasses and oxynitrides", "design": {"base": "Si", "second": "B", "second_percent": 27, "third": "Ge", "third_percent": 22, "fourth": null, "fourth_percent": 0, "nitrogen": 0}, "nominal_atomic_percent": {"B": 9.42, "Ge": 7.68, "O": 65.1, "Si": 17.8}, "method": "The learned potential PET-MAD-S 1.6 cooled 6 melts of about 102 atoms (starting temperature 4200 to 4500 K) at 120 K/ps, with its pressure corrected to DFT's, to 45% of their starting temperature, and then to 300 K in a few ps. r²SCAN+rVV10 then relaxed each glass's atoms and volume at 0 K. Springs kept the hot anions from pairing. So fast a quench leaves more disorder than a real glass has, and the composition may really crystallise or unmix. VASP then calculated the cells in r²SCAN+rVV10 at one k-point, without spin. A cell counts as relaxed if no force is over 0.15 eV/Å. A learned potential proposes how the ions follow a strain or a field, and directions in which it slides are pinned. That can leave one cell's modulus a fifth too high. The moduli are Voigt's averages, an upper bound. Neighbours are counted within 1.32 times the cation's usual distance to its three nearest anions, and their means are over the cations. The mean bond length averages each kind of bond's median. The formation energy is from the elements' crystals and molecules, whose runs had their own cutoff and k-meshes, with no correction. The electrons' responses are plain r²SCAN's. The spectrum is of independent electrons on a finer mesh, with the empty bands raised by HSE06's shift. Tauc's line is fitted where α is 30,000 to 100,000 per cm, and no gap is given where it ends well below the cells' lowest transitions. The index is at 633 nm, from ε∞ in a finite field, with that spectrum's dispersion.", "check_against_measurements": {"summary": "Against measurements on dense films and bulk glasses of oxides and oxynitrides, this method's mean error, and its root-mean-square error in a change, were: density 1% low and 5% (45 cases); Young's modulus 18% low and 21% (29 cases); index 1% high and 3% (34 cases); dielectric constant κ 3% low and 37% (76 cases); Tauc gap 13% low and 23% (31 cases, and 1 with no value). Over amorphous materials of all sorts, they were 1% high and 2% for 50 bond lengths, and 1% high and 13% for 53 coordination numbers. No formation energy or thermal conductivity was compared.", "properties": {"density": {"bar": "met", "least_change_taken_as_resolved": "12%"}, "Young's modulus": {"bar": "missed, with an error in a change of 21% (23% among films), against a bar of 11% and 64% for predicting no change", "least_change_taken_as_resolved": "26%"}, "refractive index": {"bar": "missed, with an error in a change of 4.1% among films, against a bar of 3.5% and 19% for predicting no change", "least_change_taken_as_resolved": "7%"}, "dielectric constant κ": {"bar": "missed, with an error in a change of 37% (45% among films), against a bar of 15% and 90% for predicting no change", "least_change_taken_as_resolved": "57%"}, "Tauc gap": {"bar": "missed, with an error in a change of 23%, against a bar of 9% and 39% for predicting no change", "least_change_taken_as_resolved": "26%"}, "mean bond length": {"bar": "missed, with an error in a change of 2.7% among films, against a bar of 2% and 22% for predicting no change", "least_change_taken_as_resolved": "4%"}, "mean coordination number": {"bar": "missed, with an error in a change of 13% (15% among films), against a bar of 10% and 69% for predicting no change", "least_change_taken_as_resolved": "17%"}}}, "density_g_per_cm3": {"mean": 2.529, "standard_error": 0.032, "cells": 6}, "youngs_modulus_gpa": {"mean": 49.421, "standard_error": 2.58, "cells": 6}, "refractive_index": {"mean": 1.504, "standard_error": 0.009, "cells": 4}, "static_dielectric_constant": {"mean": 4.173, "standard_error": 0.1, "cells": 4}, "tauc_gap_ev": {"mean": 6.351, "standard_error": 0.097, "cells": 4}, "mean_coordination": {"mean": 3.728, "standard_error": 0.012, "cells": 6}, "mean_bond_length_angstrom": {"mean": 1.594, "standard_error": 0.001, "cells": 6}, "formation_energy_ev_per_atom": {"mean": -2.563, "standard_error": 0.005, "cells": 6}, "reuss_lower_bound_on_youngs_modulus_gpa": 41.729, "neighbours": {"B": {"O": {"number": 2.983, "median_distance_angstrom": 1.368}}, "Ge": {"O": {"number": 4.021, "median_distance_angstrom": 1.746}}, "O": {"B": {"number": 0.436, "median_distance_angstrom": 1.368}, "Ge": {"number": 0.476, "median_distance_angstrom": 1.746}, "Si": {"number": 1.088, "median_distance_angstrom": 1.619}}, "Si": {"O": {"number": 4.0, "median_distance_angstrom": 1.619}}}, "spectrum": {"note": "Near and below the gap it includes the defect states that so fast a quench leaves.", "photon_energy_ev": [5.4, 5.9, 6.4, 6.9, 7.4, 7.9, 8.4, 8.9, 9.4], "epsilon_2": [0.0, 0.006, 0.016, 0.071, 0.249, 0.45, 0.616, 0.702, 0.767]}, "notes_on_the_results": {"remarks": ["HSE06's highest filled and lowest empty levels at Γ, which may be a defect's, lie 6.37, 5.40, 6.38, 5.44 eV apart in the cells. It puts the six levels on each side of the gap 1.35 eV further apart, on average, than r²SCAN does.", "Tauc's line is fitted to the cells' mean r²SCAN spectrum of independent electrons, raised by that much, where α is 30,000 to 100,000 cm⁻¹. α first reaches 10,000 cm⁻¹ at 6.80 eV and 100,000 cm⁻¹ at 7.90 eV.", "The cells' own indices are 1.525, 1.512, 1.496, 1.483, and those cells' mean density is 2.519 g/cm³."]}, "run_times": ["melt and quench on the learned potential PET-MAD-S 1.6 (with VASP's single points, to correct its pressure), 6 runs (98 to 103 atoms): 5,834 to 8,604 s each on 4 vCPUs (AMD EPYC).", "r²SCAN+rVV10 relaxation in VASP, 6 runs (98 to 103 atoms): 591 to 3,650 s each on 16 vCPUs (AMD EPYC, Intel Xeon).", "r²SCAN response to a field in VASP, 4 runs (98 to 103 atoms): 833 to 1,812 s each on 16 vCPUs (AMD EPYC, Intel Xeon).", "r²SCAN response to a field in VASP (again, by damped steps, as the Born charges had missed their sum rule), 4 runs (98 to 103 atoms): 1,583 to 3,545 s each on 16 vCPUs (AMD EPYC, Intel Xeon).", "r²SCAN+rVV10 force constants in VASP, 4 runs (98 to 103 atoms): 649 to 1,206 s each on 16 vCPUs (AMD EPYC, Intel Xeon).", "r²SCAN+rVV10 elastic constants in VASP, 6 runs (98 to 103 atoms): 1,081 to 2,556 s each on 16 vCPUs (AMD EPYC).", "HSE06 levels in VASP, 4 runs (98 to 103 atoms): 126 to 302 s each on 16 vCPUs (AMD EPYC, Intel Xeon).", "r²SCAN optical spectrum in VASP, 4 runs (98 to 103 atoms): 419 to 775 s each on 16 vCPUs (AMD EPYC, Intel Xeon)."]}